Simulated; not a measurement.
{"formula": "Ni2RuRh", "space_group": "Cm", "property": "magnetic ground state among collinear orders", "method": {"name": "r²SCAN", "program": "dft", "known_error": "On metals of V to Ni other than oxides and halides in our tests, it told rightly whether a magnet has a net moment or is an antiferromagnet in 82 of 96, made strong magnets' net moments 14% too large on average, and gave moments to 13 of 22 that have no magnetic order. Its competing phases and elements may have used any of our builds. Put on one zero, their energies agreed within 0.13 meV per atom in nine of ten, but about one magnetic run in fifty ended in another state."}, "notes": ["The moments are spins alone, and a site's is that within a sphere whose radius is about 0.4 of its atom's shortest bond.", "A label such as Ni1 counts that element's sites, in the structure's order.", "Plain r²SCAN's moments in the antiferromagnetic metals that we tested were about right where the measured ones are large, but 1 to 2 μB too high where those are about 2 μB or less. Plain r²SCAN also gives moments, small or large, to many metals that have no magnetic order."], "values": {"magnetic_order": "antiferromagnetic", "kind_of_order_is_decided_in_this_method": false, "net_moment_μB_per_formula_unit": 0.0, "site_moments_μB": {"Ni1": [0.22, -0.22], "Ni2": [0.26, -0.26], "Ru": [0.09, -0.09], "Rh": [0.08, -0.08]}}, "structure": {"cell": {"a": 8.586, "b": 2.617, "c": 4.387, "beta": 100.52}, "sites": [["Ni", "2a", 0, 0, 0], ["Ni", "2a", 0.2542, 0, 0.769], ["Ru", "2a", 0.5047, 0, 0.5115], ["Rh", "2a", 0.7525, 0, 0.266]], "relaxed_in": "r²SCAN", "starting_structure": "a calculated one from the Alexandria database"}, "ground_state": {"method": "r²SCAN", "program": "dft", "energy_above_hull_meV_per_atom": 94}, "notes_on_the_results": {"notes": ["The magnetic order is undecided, since the lowest states are too close to rank with confidence. The values are for one of them. Spins are parallel out to 2.53 Å, and opposed in all of the Ni1–Ni2 pairs at 2.57 Å and in none of the Ni1–Ni1 pairs at 2.62 Å. The spins form alternating (1 0 −1) layers, 2.1 Å apart. Only some starts reach its moments, and DFT often gives such a metal moments that the real one lacks, so this one's may not be real.", "This is the lowest state found from ten collinear starts. With the two compared states relaxed and with the full k-points, this state lies 0.5 meV per Ni below the state without moments."]}}